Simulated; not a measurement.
{"formula": "MgAgInSn", "space_group": "Cm", "property": "relaxed structure and formation energy", "method": {"name": "r²SCAN", "program": "dft", "known_error": "On alloys and other crystals with few anions or none in our tests, it missed measured formation enthalpies by 0.05 eV per atom and volumes by 1.5% on average. Its competing phases and elements may have used any of our builds. Put on one zero, their energies agreed within 0.13 meV per atom in nine of ten, but about one magnetic run in fifty ended in another state."}, "notes": ["A learned potential took the relaxation's first steps, and DFT finished it. No distortion of lower symmetry was looked for, except any that an order of spins or orbitals brings, so the crystal may be unstable against one.", "The values with spin–orbit coupling rest on a further run, with no atom moved. All the others leave it out.", "The hull is built from a list of measured and predicted phases of these elements, in the same method. Most of those were relaxed by a learned potential and then loosely by DFT, which in a few left the potential's cell as it was.", "In our tests the cohesive energies of 22 transition metals missed by 0.4 eV per atom on average, and a compound carries its elements' errors in proportion.", "The states at the Fermi level are averaged over about 0.1 eV.", "Our list of phases has no other structure of this formula, so none was compared.", "r²SCAN puts grey tin, the reference for Sn, about 0.1 eV per atom too far below white tin, the metal (against the real difference in Mehl et al., arXiv:2010.07168). So a metal's formation energy can be about 0.1 eV too high for each Sn atom, as our fit to measured intermetallics also finds, with a wide scatter. That changes its energy above the hull only where elemental Sn is a competing phase."], "caution": "Some of these results are doubtful; see the notes after them.", "values": {"formation_energy_eV_per_atom": -0.043, "energy_above_hull_meV_per_atom": 92, "cohesive_energy_eV_per_atom": 2.6, "band_gap_eV": 0.0, "states_at_fermi_level_per_eV_per_atom": 0.31, "unenhanced_sommerfeld_coefficient_mJ_per_K2_per_mol_of_atoms": 0.74, "density_g_per_cm3": 6.31, "volume_Å3_per_atom": 24.05, "magnetic_order": "none", "formation_energy_with_spin_orbit_eV_per_atom": -0.044, "band_gap_with_spin_orbit_eV": 0.0, "states_at_fermi_level_with_spin_orbit_per_eV_per_atom": 0.31, "dimensions_of_bonding": 3, "is_polar": true, "nearest_neighbours_Å": {"Ag–In": 2.75, "Ag–Sn": 2.88, "Mg–Ag": 2.93}, "neighbours": {"Mg": "3 Ag (1 at 2.93 and 2 at 3.00 Å), 3 Sn (1 at 3.00 and 2 at 3.05 Å) and 4 In (1 at 3.21 and 3 at 3.28 Å)", "Ag": "3 In (1 at 2.75 and 2 at 3.20 Å), 3 Sn (1 at 2.88 and 2 at 2.93 Å) and 3 Mg (1 at 2.93 and 2 at 3.00 Å)", "In": "3 Ag (1 at 2.75 and 2 at 3.20 Å), 3 Sn (1 at 3.01 and 2 at 3.10 Å) and 4 Mg (1 at 3.21 and 3 at 3.28 Å)", "Sn": "3 Ag (1 at 2.88 and 2 at 2.93 Å), 3 Mg (1 at 3.00 and 2 at 3.05 Å) and 3 In (1 at 3.01 and 2 at 3.10 Å)"}, "lowest_mixture_of_other_formulas": [{"formula": "MgAg2In", "space_group": "Fm-3m", "share_of_atoms": 0.333, "formation_energy_eV_per_atom": -0.159, "structure_is_from": "the Materials Project"}, {"formula": "AgIn2", "space_group": "Fm-3m", "share_of_atoms": 0.25, "formation_energy_eV_per_atom": -0.066, "structure_is_by_analogy": true}, {"formula": "Mg2Sn", "space_group": "Fm-3m", "share_of_atoms": 0.25, "formation_energy_eV_per_atom": -0.26, "structure_is_from": "the Materials Project"}, {"formula": "Sn", "share_of_atoms": 0.167}], "energy_above_that_mixture_meV_per_atom": 92}, "structure": {"cell": {"a": 8.998, "b": 4.422, "c": 5.999, "beta": 126.28}, "sites": [["Mg", "2a", 0, 0, 0], ["Ag", "2a", 0.3892, 0, 0.2126], ["In", "2a", 0.1692, 0, 0.6438], ["Sn", "2a", 0.7622, 0, 0.3808]], "relaxed_in": "r²SCAN", "before_relaxation": {"source": "a calculated one from the Alexandria database", "space_group": "Cm", "cell": {"a": 8.102, "b": 4.881, "c": 5.617, "beta": 116.13}, "sites": [["Mg", "2a", 0, 0, 0], ["Ag", "2a", 0.4032, 0, 0.2061], ["In", "2a", 0.2277, 0, 0.6531], ["Sn", "2a", 0.7929, 0, 0.3683]]}}, "notes_on_the_results": {"notes": ["The crystal's relaxation moved far from the starting structure.", "The formation energy is relative to hcp Mg, fcc Ag, tetragonal In and grey Sn.", "The AgIn₂ in the mixture lies 19 meV per atom below a measured form, which is in space group I4/mcm (COD 1509415).", "No moments survive from a start with parallel spins."]}, "run_times": {"relaxation_and_ground_state": ["The learned potential PET-MAD, first guess at the structure, which DFT may not use (4 atoms): 10 s on 4 vCPUs (AMD EPYC).", "r²SCAN single point, 3 runs (4 atoms): from 8 s (320 k-points, light settings) to 13 s (320 k-points, spin-polarised, light settings) on 4 vCPUs (AMD EPYC), summing to 31 s.", "r²SCAN relaxation, 3 runs (4 atoms): from 8 s (400 k-points, 2 steps) to 53 s (2,376 k-points, 8 steps) on 16 vCPUs (AMD EPYC), summing to 80 s.", "r²SCAN single point with band energies (4 atoms, 480 k-points, bands at 614 k-points): 13 s on 16 vCPUs (AMD EPYC).", "r²SCAN single point with density of states (4 atoms, 1,617 k-points): 19 s on 16 vCPUs (AMD EPYC).", "r²SCAN+SOC single point with density of states (4 atoms, 1,617 k-points): 41 s on 16 vCPUs (AMD EPYC).", "Together these used 44 vCPU-minutes."]}}